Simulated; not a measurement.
{"formula": "Zr2Ni3P3", "space_group": "Pnma", "property": "plasma frequency and Fermi velocity", "method": {"name": "r²SCAN", "program": "The DFT code and BoltzTraP2 26.3.1", "known_error": "In our tests on 28 metals, its plasma frequencies missed the measured ones by 13% in the median and were mostly too high, most of all in the magnets Fe and FeSn, at 1.7 and 2.6 times the measured."}, "notes": ["BoltzTraP2 interpolated the bands from 600 irreducible k-points. The sums over the Fermi surface are at 300 K, without spin–orbit coupling. The plasma frequency is Drude's, unscreened. All electrons are taken to have one mean free path λ, which isn't calculated. Correlations that make electrons heavier are left out."], "structure": {"cell": {"a": 12.276, "b": 3.625, "c": 10.001}, "sites": [["Zr", "4c", 0.0041, 0.25, 0.1631], ["Zr", "4c", 0.2908, 0.25, 0.0736], ["Ni", "4c", 0.0169, 0.25, 0.596], ["Ni", "4c", 0.2822, 0.25, 0.3652], ["Ni", "4c", 0.3351, 0.25, 0.7758], ["P", "4c", 0.101, 0.25, 0.3975], ["P", "4c", 0.1464, 0.25, 0.7631], ["P", "4c", 0.3712, 0.25, 0.5553]], "relaxed_in": "r²SCAN", "starting_structure": "a calculated one from the Materials Project"}, "values": {"plasma_frequency_eV": 2.32, "rms_fermi_velocity_1e5_m_per_s": 2.52, "resistivity_times_mean_free_path_1e-16_ohm_m2": 24.8, "lowest_plasma_frequency_eV": 2.1, "highest_plasma_frequency_eV": 2.59, "resistivity_times_mean_free_path_along_best_axis_1e-16_ohm_m2": 20.2, "resistivity_times_mean_free_path_along_worst_axis_1e-16_ohm_m2": 29.5}, "ground_state": {"method": "r²SCAN", "program": "dft", "energy_above_hull_meV_per_atom": 0, "magnetic_order": "none"}, "notes_on_the_results": {"notes": ["The plasma frequency is 2.59 eV along b, 2.25 along c and 2.10 along a, with a root mean square of 2.32. On their own k-mesh, these sums have 0.45 states per eV and atom at the Fermi level.", "The resistivity times λ is 20.2 × 10⁻¹⁶ Ω m² along b, 26.6 along c and 29.5 along a, with a harmonic mean of 24.8."]}, "run_times": {"this_property": ["r²SCAN single point with band energies, 8 runs (32 atoms, 108 k-points): from 29 s (bands at 44 k-points) to 2.1 min (bands at 320 k-points) on 16 vCPUs (AMD EPYC), summing to 11 min.", "BoltzTraP2, band interpolation and Boltzmann transport, 4 runs (32 atoms, 10 bands): from 3 s (44 irreducible k-points) to 4 s (600 irreducible k-points) on 4 vCPUs (Intel Xeon), summing to 13 s.", "Together these used 3.0 vCPU-hours."]}}